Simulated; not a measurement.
{"formula": "La3Sb2S", "space_group": "Fddd", "property": "orbital make-up of the electronic states", "method": {"name": "r²SCAN+rVV10, with Löwdin's projections of the states", "program": "our DFT code", "known_error": "In our tests on 61 crystals, our DFT code and VASP agreed within 0.05 eV on a centre and 1 point on a share nine times in ten, but another choice of orbitals often changes a share by 10 to 60% of itself, and typically moves a centre by 0.1 eV, or by 0.3 for an early metal's d and 0.7 for a metal's p."}, "notes": ["Our DFT code projects the states on free atoms' orbitals, made orthogonal by Löwdin's method, and our own script averages over energy, so counts and shares are approximate.", "A shell's centre is the mean energy of the middle 80% of its filled states, over all its element's atoms, and its marks are the means around their 10% and 90% points. Its count includes its share of the bonds, so a formally empty shell has one too.", "Energies are from the Fermi level, and states are counted down to −12 eV, or −17 for La 5d, Sb 5s, Sb 5p and S 3p. A shell may have gaps between its marks, so its centre is a mean and needn't be a level. Weight in a distant band can pull a mark far out, and the centre too.", "Densities of states are of both spins, and are converged to about 5%, except beside narrow peaks and in dips. Those at the Fermi level are averaged over about 0.1 eV, so beside a steep edge they take in its tail.", "The rest of the states lies in shells that aren't named, such as most elements' outer s, or in no orbital, as between the atoms. Most metals' empty p shells aren't projected on, so their neighbours' counts and shares take in part of that weight.", "The d shell of La is wide enough to take in part of the neighbours' states, so its weight in the filled states and at the Fermi level can be too high.", "The f shell of La is empty in the free atom, so its count is mixed in from other states, and its weight in the filled states and at the Fermi level depends much on the projection.", "These states are calculated without spin–orbit coupling, which would split Sb 5p."], "values": {"filled_shells": {"La 5d": {"electrons_per_atom": 2.0, "centre_eV": null, "lower_mark_eV": null, "upper_mark_eV": -0.7}, "La 4f": {"electrons_per_atom": 0.2, "centre_eV": -2.01, "lower_mark_eV": -4.8, "upper_mark_eV": -0.3}, "Sb 5s": {"electrons_per_atom": 1.5, "centre_eV": -9.1, "lower_mark_eV": -9.4, "upper_mark_eV": -8.7}, "Sb 5p": {"electrons_per_atom": 3.7, "centre_eV": -2.31, "lower_mark_eV": -3.2, "upper_mark_eV": -1.5}, "S 3p": {"electrons_per_atom": 4.6, "centre_eV": -4.37, "lower_mark_eV": -4.7, "upper_mark_eV": -3.5}}, "states_at_the_fermi_level_per_eV_per_atom": 0.34, "mean_states_per_eV_per_atom_in_ranges_from_the_fermi_level": {"−1.5 to 0 eV": 0.23, "−0.3 to 0 eV": 0.28, "0 to 0.3 eV": 0.43, "0 to 1.5 eV": 0.85}, "shares_at_the_fermi_level_percent": {"La 5d": 73, "La 4f": 12, "Sb 5p": 9, "S 3p": 2, "the rest": 4}, "states_at_the_fermi_level_per_eV_per_atom_of_its_element": {"La 5d": 0.49, "La 4f": 0.082, "Sb 5s": 0.002, "Sb 5p": 0.088, "S 3p": 0.04}}, "structure": {"origin_choice": 2, "cell": {"a": 8.934, "b": 12.644, "c": 26.789}, "sites": [["La", "16e", 0.3607, 0.125, 0.125], ["La", "32h", 0.1188, 0.3696, 0.2109], ["Sb", "16g", 0.125, 0.125, 0.3765], ["Sb", "16g", 0.125, 0.125, 0.5434], ["S", "16g", 0.125, 0.125, 0.0415]], "relaxed_in": "r²SCAN+rVV10", "starting_structure": "a calculated one from the Alexandria database"}, "ground_state": {"method": "r²SCAN+rVV10", "program": "our DFT code", "energy_above_hull_meV_per_atom": 32, "magnetic_order": "none"}, "notes_on_the_results": {"notes": ["Part of La 5d lies far down, among the s bands, which pull its lower mark down to −7.7 eV, and can pull its centre too, which comes out at −2.88 eV, so neither is given as a value.", "Within 1.5 eV of the Fermi level the density of states, per eV and atom and averaged over about 0.1 eV, is highest (2.45) at the upper end of that range. Within 1.5 eV of the Fermi level it is lowest (0.050) at −0.95 eV."]}, "run_times": {"this_property": ["Our DFT code, r²SCAN+rVV10 single point with density of states (24 atoms, 5×5×5 k-mesh, 10×10×10 k-mesh for the density of states): 7.7 min on 16 vCPUs (Intel Xeon)."]}}